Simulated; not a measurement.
{"formula": "Cs4RhO5", "space_group": "I4", "property": "band gap and magnetic moments under pressure", "method": {"name": "r²SCAN, from cells of slightly less and more volume with the shape and atoms relaxed, at 0 K", "program": "dft", "known_error": "In our tests of r²SCAN on nine mostly stiff crystals without moments, the gap's dE/d ln V was on average 1.0 eV from the measured one and its dE/dP 7 meV per GPa, though a soft crystal's error per GPa can be many times that, and those tests say nothing of a magnet's slopes."}, "notes": ["The remaining notes are on the crystal's structure and ground state.", "r²SCAN can choose the wrong magnetic order, or give one to a crystal that really has none."], "caution": "Some of these results are doubtful; see the notes after them.", "values": {"gap_slope_with_pressure_meV_per_GPa": 17.2, "gap_slope_with_log_volume_eV": -0.46, "least_direct_gap_slope_with_log_volume_eV": -0.44, "log_moment_slope_with_log_volume": 0.01, "hydrostatic_bulk_modulus_GPa": 26.9}, "structure": {"cell": {"a": 8.834, "c": 5.884}, "sites": [["Cs", "8c", 0.105, 0.2986, 0], ["Rh", "2a", 0, 0, 0.4517], ["O", "2a", 0, 0, 0.1401], ["O", "8c", 0.0686, 0.2027, 0.5027]], "relaxed_in": "r²SCAN", "starting_structure": "a calculated one from the Alexandria database"}, "ground_state": {"method": "r²SCAN", "program": "dft", "energy_above_hull_meV_per_atom": 26, "band_gap_eV": 1.16, "magnetic_order": "antiferromagnetic"}, "notes_on_the_results": {"notes": ["With 2% less and more volume (steps of 0.02 in ln V), and the shape and atoms relaxed, in the same magnetic order, the pressure changes by +0.57 and −0.51 GPa, which is a bulk modulus of 26.9 GPa. Each 1% of volume changes a by 0.30% and c by 0.41%.", "The r²SCAN gap changes by +9 meV when squeezed and by −9 meV when stretched, so dE/d ln V is −0.46 eV and dE/dP is 17.2 meV per GPa.", "The least direct gap changes by +6 meV when squeezed and by −11 meV when stretched, so its dE/d ln V is −0.44 eV and its dE/dP is 16.5 meV per GPa. The two sides differ, so that slope is rough.", "The integral of the spin density's size, which is 0.31 μB per atom, changes by −0.01% when squeezed and by +0.01% when stretched, so d ln m/d ln V is 0.01.", "A slope of under 1 eV in the volume is within the method's error, so even its sign is unsure.", "The remaining notes are on the crystal's structure and ground state.", "Without a U, the gap in r²SCAN of a compound with moments on an open d shell can be several times too narrow.", "The ground state leaves out spin–orbit coupling, which is strong on Rh, and can change or remove the moments, and with them the order and any gap."]}, "run_times": {"this_property": ["r²SCAN relaxation in a fixed cell, 5 runs (20 atoms, 90 k-points, spin-polarised): from 25 s (3 steps) to 42 s (5 steps) on 16 vCPUs (Intel Xeon), summing to 2.9 min.", "r²SCAN single point with band energies, 3 runs (20 atoms, 90 k-points, bands at 37 k-points, spin-polarised): 33 to 39 s each on 16 vCPUs (Intel Xeon), summing to 1.8 min.", "Together these used 75 vCPU-minutes."]}}